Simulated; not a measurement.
{"material": "amorphous Hf₆₄La₃₆ oxide", "family": "amorphous high-κ oxides", "design": {"base": "Hf", "second": "La", "second_percent": 36, "third": null, "third_percent": 0, "fourth": null, "fourth_percent": 0, "nitrogen": 0}, "nominal_atomic_percent": {"Hf": 22.7, "La": 12.77, "O": 64.54}, "method": "One cell of this glass, which learned potentials quenched from the melt and DFT then relaxed. One cell's values scatter about the glass's. Springs kept the hot anions from pairing. So fast a quench leaves more disorder than a real glass has, and the composition may really crystallise or unmix. VASP then calculated the cells in r²SCAN+rVV10 at one k-point, without spin. A cell counts as relaxed if no force is over 0.15 eV/Å. A learned potential proposes how the ions follow a strain or a field, and directions in which it slides are pinned. That can leave one cell's modulus a fifth too high. The moduli are Voigt's averages, an upper bound. Neighbours are counted within 1.32 times the cation's usual distance to its three nearest anions, and their means are over the cations. The mean bond length averages each kind of bond's median. The formation energy is from the elements' crystals and molecules, whose runs had their own cutoff and k-meshes, with no correction. The electrons' responses are plain r²SCAN's. The spectrum is of independent electrons on a finer mesh, with the empty bands raised by HSE06's shift. Tauc's line is fitted where α is 30,000 to 200,000 per cm, and no gap is given where it ends well below the cells' lowest transitions. The index is at 633 nm, from ε∞ in a finite field, with that spectrum's dispersion.", "check_against_measurements": {"summary": "Against measurements on dense films and bulk glasses of oxides and oxynitrides, this method's mean error, and its root-mean-square error in a change, were: density 1% low and 5% (45 cases); Young's modulus 18% low and 21% (29 cases); index 1% high and 3% (34 cases); dielectric constant κ 3% low and 37% (76 cases); Tauc gap 13% low and 23% (31 cases, and 1 with no value). Over amorphous materials of all sorts, they were 1% high and 2% for 50 bond lengths, and 1% high and 13% for 53 coordination numbers. No formation energy or thermal conductivity was compared.", "properties": {"density": {"bar": "met", "least_change_taken_as_resolved": "12%"}, "Young's modulus": {"bar": "missed, with an error in a change of 21% (23% among films), against a bar of 11% and 64% for predicting no change", "least_change_taken_as_resolved": "26%"}, "refractive index": {"bar": "missed, with an error in a change of 4.1% among films, against a bar of 3.5% and 19% for predicting no change", "least_change_taken_as_resolved": "7%"}, "dielectric constant κ": {"bar": "missed, with an error in a change of 37% (45% among films), against a bar of 15% and 90% for predicting no change", "least_change_taken_as_resolved": "57%"}, "Tauc gap": {"bar": "missed, with an error in a change of 23%, against a bar of 9% and 39% for predicting no change", "least_change_taken_as_resolved": "26%"}, "mean bond length": {"bar": "missed, with an error in a change of 2.7% among films, against a bar of 2% and 22% for predicting no change", "least_change_taken_as_resolved": "4%"}, "mean coordination number": {"bar": "missed, with an error in a change of 13% (15% among films), against a bar of 10% and 69% for predicting no change", "least_change_taken_as_resolved": "17%"}}}, "known_limit": "In the comparison with measurements, five of nine films with much La or Zr had a calculated κ of 1.6 to 1.8 times the measured one, though two of LaLuO₃ had a third too little. So a rise in κ that comes from adding either may not be real.", "atoms_in_the_cell": {"Hf": 23, "La": 14, "O": 67}, "density_g_per_cm3": 8.039, "youngs_modulus_gpa": 109.157, "mean_coordination": 6.351, "mean_bond_length_angstrom": 2.248, "formation_energy_ev_per_atom": -3.752, "bulk_modulus_gpa": 98.978, "shear_modulus_gpa": 41.467, "failures": [], "structure_from_the_learned_potential": {"cubic_cell_side_angstrom": 11.398, "positions_angstrom": {"Hf": [[1.873, 11.139, 3.738], [5.849, 1.272, 10.515], [2.677, 2.336, 5.436], [5.642, 2.238, 6.775], [4.798, 8.857, 3.119], [7.123, 7.392, 9.552], [4.173, 7.293, 0.179], [10.711, 0.488, 5.912], [0.991, 6.049, 10.915], [6.665, 9.957, 0.748], [7.169, 4.717, 0.86], [10.17, 3.719, 10.728], [4.083, 10.693, 6.258], [10.581, 0.66, 9.858], [1.765, 7.955, 2.425], [1.029, 9.635, 11.176], [7.529, 7.253, 3.494], [2.236, 7.858, 5.646], [7.387, 10.974, 4.438], [10.465, 9.595, 3.627], [7.073, 4.165, 8.753], [4.41, 9.846, 9.648], [4.229, 3.969, 0.105]], "La": [[4.053, 5.092, 3.535], [1.618, 2.171, 0.692], [11.103, 4.039, 7.445], [2.251, 1.448, 8.792], [9.738, 7.545, 0.699], [0.227, 4.799, 3.317], [5.856, 7.482, 6.357], [3.187, 5.079, 8.282], [0.43, 9.168, 8.126], [9.614, 7.309, 6.04], [7.615, 10.857, 8.016], [8.524, 3.682, 4.829], [9.082, 1.43, 1.967], [5.113, 1.545, 2.754]], "O": [[6.544, 8.334, 2.052], [8.03, 8.286, 7.991], [2.027, 3.26, 7.118], [3.779, 7.282, 2.195], [9.973, 3.243, 3.102], [5.114, 9.703, 7.751], [8.682, 0.101, 5.891], [5.145, 7.785, 9.771], [7.837, 8.601, 11.1], [3.083, 4.109, 1.687], [6.009, 0.169, 5.942], [0.53, 4.162, 0.364], [6.879, 0.61, 0.809], [5.835, 10.626, 2.907], [2.99, 9.754, 2.61], [0.003, 2.531, 9.339], [4.468, 1.949, 0.545], [8.597, 3.376, 0.522], [7.27, 8.916, 4.868], [0.145, 9.326, 1.678], [10.589, 1.716, 0.238], [6.155, 3.421, 10.539], [4.632, 2.944, 5.022], [6.336, 10.571, 10.15], [2.057, 3.826, 4.33], [0.631, 7.363, 6.68], [8.694, 0.692, 9.565], [7.589, 5.694, 10.432], [4.12, 0.409, 9.818], [9.105, 3.984, 8.929], [11.123, 0.12, 3.775], [5.948, 3.79, 2.18], [10.247, 5.744, 10.929], [8.17, 5.986, 2.03], [7.328, 3.349, 6.808], [0.45, 6.578, 1.677], [1.355, 0.801, 5.551], [5.348, 5.725, 0.531], [5.535, 6.966, 4.034], [3.597, 6.65, 6.506], [4.197, 8.987, 5.05], [7.772, 6.133, 5.175], [0.971, 5.369, 9.027], [10.685, 10.085, 10.257], [8.735, 10.455, 2.874], [10.387, 5.185, 5.391], [1.091, 9.049, 4.104], [6.544, 5.976, 8.097], [0.202, 7.865, 10.331], [11.224, 0.098, 7.878], [2.987, 3.205, 10.106], [1.295, 0.234, 10.777], [7.383, 1.517, 3.72], [10.428, 9.593, 5.672], [3.772, 1.184, 7.028], [9.581, 7.749, 3.587], [2.231, 7.993, 0.376], [2.319, 9.673, 6.703], [2.053, 6.639, 3.997], [4.746, 9.365, 0.387], [2.213, 1.279, 2.641], [5.025, 3.704, 7.977], [3.637, 0.348, 4.548], [3.125, 5.785, 10.66], [10.274, 2.386, 6.012], [6.357, 1.464, 8.534], [2.406, 9.511, 9.56]]}}, "structure_relaxed_by_dft": {"cubic_cell_side_angstrom": 11.373, "positions_angstrom": {"Hf": [[1.866, 11.113, 3.733], [5.847, 1.279, 10.492], [2.669, 2.313, 5.397], [5.621, 2.241, 6.758], [4.784, 8.839, 3.098], [7.128, 7.385, 9.527], [4.173, 7.278, 0.171], [10.683, 0.466, 5.901], [0.994, 6.024, 10.9], [6.668, 9.95, 0.763], [7.161, 4.705, 0.86], [10.162, 3.7, 10.696], [4.086, 10.661, 6.243], [10.541, 0.634, 9.858], [1.763, 7.929, 2.421], [1.031, 9.605, 11.16], [7.507, 7.233, 3.479], [2.235, 7.847, 5.635], [7.366, 10.95, 4.424], [10.448, 9.572, 3.608], [7.06, 4.164, 8.729], [4.414, 9.83, 9.64], [4.217, 3.974, 0.061]], "La": [[4.038, 5.074, 3.537], [1.633, 2.157, 0.693], [11.064, 4.024, 7.408], [2.222, 1.423, 8.747], [9.718, 7.534, 0.686], [0.226, 4.774, 3.289], [5.843, 7.467, 6.342], [3.151, 5.067, 8.24], [0.442, 9.126, 8.125], [9.587, 7.306, 6.031], [7.585, 10.841, 7.988], [8.475, 3.688, 4.805], [9.056, 1.426, 1.956], [5.118, 1.573, 2.744]], "O": [[6.531, 8.314, 2.037], [8.044, 8.289, 7.965], [2.014, 3.248, 7.085], [3.768, 7.262, 2.185], [9.933, 3.231, 3.09], [5.129, 9.682, 7.735], [8.663, 0.067, 5.882], [5.156, 7.773, 9.75], [7.817, 8.586, 11.079], [3.098, 4.096, 1.67], [6.003, 0.172, 5.937], [0.53, 4.149, 0.391], [6.866, 0.638, 0.829], [5.823, 10.608, 2.9], [2.969, 9.743, 2.579], [11.363, 2.511, 9.323], [4.457, 1.955, 0.538], [8.573, 3.358, 0.494], [7.236, 8.902, 4.844], [0.144, 9.3, 1.691], [10.582, 1.71, 0.251], [6.14, 3.429, 10.526], [4.624, 2.942, 4.996], [6.324, 10.562, 10.149], [2.051, 3.827, 4.321], [0.644, 7.326, 6.686], [8.648, 0.692, 9.591], [7.57, 5.688, 10.413], [4.118, 0.419, 9.779], [9.09, 3.989, 8.907], [11.09, 0.123, 3.771], [5.983, 3.805, 2.237], [10.235, 5.729, 10.892], [8.169, 5.981, 2.014], [7.307, 3.351, 6.789], [0.45, 6.556, 1.667], [1.353, 0.77, 5.561], [5.338, 5.708, 0.535], [5.514, 6.956, 4.014], [3.597, 6.632, 6.478], [4.162, 8.973, 5.024], [7.732, 6.122, 5.163], [0.947, 5.332, 9.019], [10.633, 10.047, 10.298], [8.708, 10.431, 2.849], [10.354, 5.17, 5.374], [1.101, 9.034, 4.108], [6.562, 5.976, 8.064], [0.218, 7.845, 10.293], [11.169, 0.071, 7.884], [2.955, 3.186, 10.072], [1.284, 0.22, 10.744], [7.376, 1.526, 3.732], [10.426, 9.563, 5.66], [3.769, 1.184, 7.001], [9.55, 7.742, 3.575], [2.225, 7.956, 0.367], [2.325, 9.656, 6.709], [2.045, 6.625, 3.989], [4.739, 9.345, 0.396], [2.181, 1.327, 2.688], [5.01, 3.707, 7.971], [3.63, 0.347, 4.537], [3.125, 5.77, 10.615], [10.231, 2.359, 6.008], [6.351, 1.485, 8.515], [2.416, 9.488, 9.548]]}}, "run_times": ["melt and quench on the learned potential PET-MAD-S 1.6, 6 runs (96 to 104 atoms): 4,914 to 8,877 s each on 4 vCPUs (AMD EPYC, Intel Xeon).", "r²SCAN+rVV10 relaxation in VASP, 6 runs (96 to 104 atoms): 467 to 5,344 s each on 16 vCPUs (AMD EPYC, Intel Xeon).", "r²SCAN response to a field in VASP, 4 runs (96 to 104 atoms): 1,469 to 3,725 s each on 16 vCPUs (AMD EPYC, Intel Xeon).", "r²SCAN response to a field in VASP (again, by damped steps, as the Born charges had missed their sum rule), 2 runs (96 atoms): 2,669 to 2,773 s each on 16 vCPUs (AMD EPYC, Intel Xeon).", "r²SCAN+rVV10 force constants in VASP, 4 runs (96 to 104 atoms): 794 to 1,694 s each on 16 vCPUs (AMD EPYC, Intel Xeon).", "r²SCAN+rVV10 elastic constants in VASP, 6 runs (96 to 104 atoms): 1,416 to 4,080 s each on 16 vCPUs (AMD EPYC, Intel Xeon).", "HSE06 levels in VASP, 4 runs (96 to 104 atoms): 280 to 495 s each on 16 vCPUs (AMD EPYC, Intel Xeon).", "r²SCAN optical spectrum in VASP, 4 runs (96 to 104 atoms): 707 to 1,471 s each on 16 vCPUs (AMD EPYC, Intel Xeon)."]}